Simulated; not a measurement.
{"formula": "MgHfPtGa", "space_group": "F-43m", "property": "relaxed structure and formation energy", "method": {"name": "r²SCAN", "program": "our DFT code", "known_error": "On alloys and other crystals with few anions or none in our tests, it missed measured formation enthalpies by 0.05 eV per atom and volumes by 1.5% on average. Its competing phases and elements may have used any of our builds. Put on one zero, their energies agreed within 0.13 meV per atom in nine of ten, but about one magnetic run in fifty ended in another state."}, "notes": ["A learned potential took the relaxation's first steps, and DFT finished it. No distortion of lower symmetry was looked for, except any that an order of spins or orbitals brings, so the crystal may be unstable against one.", "The values with spin–orbit coupling rest on a further run, with no atom moved. All the others leave it out. In our tests on six compounds, our DFT code and VASP differed by 0.01 eV per atom on average in the coupling's effect on the formation energy.", "The hull is built from a list of measured and predicted phases of these elements, in the same method. Most of those were relaxed by a learned potential and then loosely by DFT, which in a few left the potential's cell as it was.", "In our tests the cohesive energies of 22 transition metals missed by 0.4 eV per atom on average, and a compound carries its elements' errors in proportion.", "The states at the Fermi level are averaged over about 0.1 eV.", "Our list of phases has no other structure of this formula, so none was compared."], "structure": {"cell": {"a": 6.514}, "sites": [["Mg", "4a", 0, 0, 0], ["Hf", "4b", 0.5, 0.5, 0.5], ["Pt", "4c", 0.25, 0.25, 0.25], ["Ga", "4d", 0.75, 0.75, 0.75]], "relaxed_in": "r²SCAN", "before_relaxation": {"source": "a calculated one from the Alexandria database", "space_group": "F-43m", "cell": {"a": 6.554}, "sites": [["Mg", "4a", 0, 0, 0], ["Hf", "4b", 0.5, 0.5, 0.5], ["Pt", "4c", 0.25, 0.25, 0.25], ["Ga", "4d", 0.75, 0.75, 0.75]]}}, "values": {"formation_energy_eV_per_atom": -0.714, "energy_above_hull_meV_per_atom": 116, "cohesive_energy_eV_per_atom": 4.86, "band_gap_eV": 0.0, "states_at_fermi_level_per_eV_per_atom": 0.36, "unenhanced_sommerfeld_coefficient_mJ_per_K2_per_mol_of_atoms": 0.85, "density_g_per_cm3": 11.24, "volume_Å3_per_atom": 17.28, "magnetic_order": "none", "formation_energy_with_spin_orbit_eV_per_atom": -0.703, "band_gap_with_spin_orbit_eV": 0.0, "states_at_fermi_level_with_spin_orbit_per_eV_per_atom": 0.35, "dimensions_of_bonding": 3, "is_polar": false, "nearest_neighbours_Å": {"Hf–Pt": 2.82, "Mg–Ga": 2.82, "Mg–Pt": 2.82}, "neighbours": {"Mg": "4 Pt at 2.82 Å, 4 Ga at 2.82 Å and 6 Hf at 3.26 Å", "Hf": "4 Pt at 2.82 Å, 4 Ga at 2.82 Å and 6 Mg at 3.26 Å", "Pt": "4 Mg at 2.82 Å, 4 Hf at 2.82 Å and 6 Ga at 3.26 Å", "Ga": "4 Mg at 2.82 Å, 4 Hf at 2.82 Å and 6 Pt at 3.26 Å"}, "lowest_mixture_of_other_formulas": [{"formula": "HfPtGa", "space_group": "P-62c", "share_of_atoms": 0.5, "formation_energy_eV_per_atom": -1.044, "structure_is_from": "the Materials Project"}, {"formula": "Mg3Pt", "space_group": "P6_3cm", "share_of_atoms": 0.333, "formation_energy_eV_per_atom": -0.62, "structure_is_from": "the Materials Project"}, {"formula": "HfGa", "space_group": "I4_1/amd", "share_of_atoms": 0.167, "formation_energy_eV_per_atom": -0.604, "structure_is_by_analogy": true}], "energy_above_that_mixture_meV_per_atom": 116}, "notes_on_the_results": {"notes": ["The formation energy is relative to hcp Mg, hcp Hf, fcc Pt and α-Ga.", "The HfGa in the mixture lies 29 meV per atom below a measured form, which is in space group Pbcm (COD 1522450).", "No lower state came from starting with parallel spins."]}, "run_times": {"relaxation_and_ground_state": ["The learned potential PET-MAD, first guess at the structure, which DFT may not use (4 atoms): 12 s on 4 vCPUs (AMD EPYC).", "Our DFT code, r²SCAN single point, 4 runs (4 atoms): from 3 s (8×8×8 k-mesh, light settings) to 6 s (8×8×8 k-mesh, spin-polarised, light settings) on 4 vCPUs (AMD EPYC), summing to 20 s.", "Our DFT code, r²SCAN relaxation, 2 runs (4 atoms): 7 s (8×8×8 k-mesh, 5 steps) and 13 s (15×15×15 k-mesh, 4 steps) on 4 vCPUs (AMD EPYC).", "Our DFT code, r²SCAN single point with band energies (4 atoms, 9×9×9 k-mesh, bands at 108 k-points): 9 s on 4 vCPUs (AMD EPYC).", "Our DFT code, r²SCAN single point with density of states (4 atoms, 2,000 k-points): 10 s on 4 vCPUs (AMD EPYC).", "Our DFT code, r²SCAN+SOC single point with density of states (4 atoms, 2,000 k-points): 7 s on 16 vCPUs (AMD EPYC).", "Together these used 6.6 vCPU-minutes."]}}